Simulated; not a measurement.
{"formula": "La6P5", "space_group": "C2/m", "property": "Bader charges", "method": {"name": "r²SCAN+rVV10, with Bader's analysis of the density", "program": "our DFT code", "known_error": "In our tests on over 100 crystals, our DFT code's and VASP's mean charges of an element differed by 0.01 e in the median, and by about 0.3 e at most, in perchlorates, where our DFT code's match a calculation with all the electrons."}, "notes": ["A Bader charge is not an oxidation state: in a salt it's usually smaller, and in an alloy it also counts how the atoms share the space.", "Our own script averages the atoms' charges, and gives any maximum of the density on a bond between two like atoms of a non-metal or metalloid to those atoms.", "Electrons between the atoms, as in an electride, count as an atom's unless the density has a maximum there.", "The remaining notes are on the crystal's structure and ground state.", "r²SCAN+rVV10 can give a metal moments that are too large, or that the real one lacks, and can choose the wrong order."], "caution": "The crystal's structure or ground state is in some doubt; see the notes after the results.", "structure": {"cell": {"a": 7.364, "b": 12.74, "c": 7.364, "beta": 109.51}, "sites": [["La", "4i", 0.2402, 0, 0.7585], ["La", "8j", 0.2421, 0.1727, 0.2449], ["P", "2a", 0, 0, 0], ["P", "4g", 0, 0.334, 0], ["P", "4h", 0, 0.1666, 0.5]], "relaxed_in": "r²SCAN+rVV10", "starting_structure": "a calculated one from the Alexandria database"}, "values": {"mean_charges_e": {"La": 1.54, "P": -1.81}, "mean_basin_volumes_Å3": {"La": 25.9, "P": 33.1}, "electrons_outside_the_atoms_per_formula_unit": 0.2}, "ground_state": {"method": "r²SCAN+rVV10", "program": "our DFT code", "energy_above_hull_meV_per_atom": 0, "magnetic_order": "ferromagnetic", "kind_of_order_is_decided_in_this_method": false}, "notes_on_the_results": {"notes": ["The density has maxima away from the nuclei, whose 0.20 electrons per formula unit belong to no atom.", "The remaining notes are on the crystal's structure and ground state.", "The magnetic order is undecided, since a rougher run with opposed spins, which are slight within the atomic spheres, ended near or below parallel spins and wasn't followed up."]}, "run_times": {"this_property": ["Our DFT code, r²SCAN+rVV10 single point with Bader charges (11 atoms, 256 k-points, spin-polarised): 64 s on 16 vCPUs (AMD EPYC)."]}}